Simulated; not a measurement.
{"formula": "MgGaAl6", "space_group": "Amm2", "property": "Bader charges", "method": {"name": "r²SCAN, with Bader's analysis of the density", "program": "our DFT code", "known_error": "In our tests on over 100 crystals, our DFT code's and VASP's mean charges of an element differed by 0.01 e in the median, and by about 0.3 e at most, in perchlorates, where our DFT code's match a calculation with all the electrons."}, "notes": ["Sites are numbered by element in the order of the structure's list, and are given only where an element's atoms differ by 0.05 e or more.", "A Bader charge is not an oxidation state: in a salt it's usually smaller, and in an alloy it also counts how the atoms share the space.", "Our own script averages the atoms' charges, and gives any maximum of the density on a bond between two like atoms of a non-metal or metalloid to those atoms.", "Electrons between the atoms, as in an electride, count as an atom's unless the density has a maximum there."], "values": {"mean_charges_e": {"Mg": 1.55, "Ga": -1.0, "Al": -0.09}, "charges_of_unlike_sites_e": {"Al1": 0.22, "Al2": -0.23, "Al3": -0.16, "Al4": -0.11}, "mean_basin_volumes_Å3": {"Mg": 5.8, "Ga": 22.0, "Al": 17.6}}, "structure": {"cell": {"a": 4.062, "b": 8.113, "c": 8.086}, "sites": [["Mg", "2a", 0, 0, 0], ["Ga", "2b", 0.5, 0, 0.2477], ["Al", "2a", 0, 0, 0.4957], ["Al", "2b", 0.5, 0, 0.7427], ["Al", "4d", 0, 0.2458, 0.7469], ["Al", "4e", 0.5, 0.2437, 0.4951]], "relaxed_in": "r²SCAN", "starting_structure": "a calculated one from the Alexandria database"}, "ground_state": {"method": "r²SCAN", "program": "our DFT code", "energy_above_hull_meV_per_atom": 66, "magnetic_order": "none"}, "run_times": {"this_property": ["Our DFT code, r²SCAN single point with Bader charges (8 atoms, 700 k-points): 23 s on 4 vCPUs (AMD EPYC)."]}}